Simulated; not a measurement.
{"formula": "Zn2Ga6Sn", "space_group": "C2/m", "property": "relaxed structure and formation energy", "method": {"name": "r²SCAN", "program": "dft", "known_error": "On alloys and other crystals with few anions or none in our tests, it missed measured formation enthalpies by 0.05 eV per atom and volumes by 1.5% on average. Its competing phases and elements may have used any of our builds. Put on one zero, their energies agreed within 0.13 meV per atom in nine of ten, but about one magnetic run in fifty ended in another state."}, "notes": ["The values with spin–orbit coupling rest on a further run, with no atom moved. All the others leave it out.", "The hull is built from a list of measured and predicted phases of these elements, in the same method. Most of those were relaxed by a learned potential and then loosely by DFT, which in a few left the potential's cell as it was.", "The states at the Fermi level are averaged over about 0.1 eV.", "A label such as Ga1 counts that element's sites, in the structure's order.", "The formation energy is relative to hcp Zn, α-Ga and grey Sn.", "Our list of phases has no other structure of this formula, so none was compared.", "r²SCAN puts grey tin, the reference for Sn, about 0.1 eV per atom too far below white tin, the metal (against the real difference in Mehl et al., arXiv:2010.07168). So a metal's formation energy can be about 0.1 eV too high for each Sn atom, as our fit to measured intermetallics also finds, with a wide scatter. That changes its energy above the hull only where elemental Sn is a competing phase."], "structure": {"cell": {"a": 4.218, "b": 12.578, "c": 6.494, "beta": 104.21}, "sites": [["Zn", "4g", 0, 0.1796, 0], ["Ga", "4i", 0.3072, 0, 0.134], ["Ga", "8j", 0.0736, 0.3203, 0.3151], ["Sn", "2c", 0, 0, 0.5]], "relaxed_in": "r²SCAN", "before_relaxation": {"source": "a calculated one from the Alexandria database", "space_group": "C2/m", "cell": {"a": 4.24, "b": 14.037, "c": 6.109, "beta": 107.66}, "sites": [["Zn", "4g", 0, 0.1731, 0], ["Ga", "4i", 0.3191, 0, 0.1417], ["Ga", "8j", 0.1302, 0.3211, 0.3172], ["Sn", "2c", 0, 0, 0.5]]}}, "values": {"formation_energy_eV_per_atom": 0.085, "energy_above_hull_meV_per_atom": 85, "cohesive_energy_eV_per_atom": 2.5, "band_gap_eV": 0.0, "states_at_fermi_level_per_eV_per_atom": 0.34, "unenhanced_sommerfeld_coefficient_mJ_per_K2_per_mol_of_atoms": 0.8, "density_g_per_cm3": 6.64, "volume_Å3_per_atom": 18.56, "magnetic_order": "none", "formation_energy_with_spin_orbit_eV_per_atom": 0.086, "band_gap_with_spin_orbit_eV": 0.0, "states_at_fermi_level_with_spin_orbit_per_eV_per_atom": 0.34, "dimensions_of_bonding": 3, "is_polar": false, "nearest_neighbours_Å": {"Ga–Ga": 2.62, "Zn–Ga": 2.64, "Ga–Sn": 2.95}, "neighbours": {"Zn": "8 Ga at 2.64 to 3.04 Å and 2 Zn at 2.75 Å", "Ga1": "2 Zn at 2.64 Å, 4 Ga (1 at 2.66, 2 at 2.67 and 1 at 2.74 Å) and 2 Sn at 2.97 and 3.28 Å", "Ga2": "5 Ga at 2.62 to 3.06 Å, 3 Zn (1 at 2.67, 1 at 2.76 and 1 at 3.04 Å) and 1 Sn at 2.95 Å", "Sn": "8 Ga (4 at 2.95, 2 at 2.97 and 2 at 3.28 Å)"}, "shortest_distances_of_other_pairs_Å": {"Zn–Sn": 3.96}, "lowest_mixture_of_other_formulas": [{"formula": "Ga", "share_of_atoms": 0.667}, {"formula": "Zn", "share_of_atoms": 0.222}, {"formula": "Sn", "share_of_atoms": 0.111}], "energy_above_that_mixture_meV_per_atom": 85}, "notes_on_the_results": {"notes": ["DFT reaches this structure both by itself and after a learned potential has taken the relaxation's first steps. No distortion of lower symmetry was looked for, except any that an order of spins or orbitals brings, so the crystal may be unstable against one.", "No moments survive from a start with parallel spins."]}, "run_times": {"relaxation_and_ground_state": ["The learned potential PET-MAD, first guess at the structure, which DFT may not use (9 atoms): 14 s on 4 vCPUs (AMD EPYC).", "r²SCAN single point, 3 runs (9 atoms): from 13 s (216 k-points, light settings) to 17 s (60 k-points, spin-polarised) on 4 vCPUs (AMD EPYC), summing to 47 s.", "r²SCAN single point, 2 runs (9 atoms): 9 s (216 k-points, spin-polarised, light settings) and 10 s (560 k-points) on 16 vCPUs (AMD EPYC).", "r²SCAN relaxation, 5 runs (9 atoms): from 6 s (108 k-points, 3 steps) to 26 s (560 k-points, 7 steps) on 16 vCPUs (AMD EPYC), summing to 95 s.", "r²SCAN single point with band energies (9 atoms, 324 k-points, bands at 428 k-points): 17 s on 16 vCPUs (AMD EPYC).", "r²SCAN single point with density of states (9 atoms, 162 k-points, 1,296-point k-mesh for the density of states): 13 s on 16 vCPUs (AMD EPYC).", "r²SCAN+SOC single point with density of states (9 atoms, 162 k-points, 1,296-point k-mesh for the density of states): 49 s on 16 vCPUs (AMD EPYC).", "Together these used 56 vCPU-minutes."]}}